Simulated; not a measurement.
{"formula": "EuF3", "space_group": "Pnma", "property": "relaxed structure and ground state", "method": {"name": "PBEsol", "program": "VASP 6.6.1", "in_general": "The crystal is relaxed with density functional theory in VASP, a plane-wave PAW code, using PBEsol, a GGA functional, with spin. DFT starts from a learned potential's guess (PET-MAD or PET-OMat) where that lies near the starting structure, and from the starting structure too where the guess goes far. A few collinear magnetic orders are tried wherever a moment survives, and the relaxation keeps the starting symmetry unless such an order lowers it. All this is at 0 K, for perfectly ordered crystals, without zero-point energy, spin–orbit coupling, a Hubbard U or long-range dispersion forces. VASP gives the energies, forces and stresses, and our own optimiser moves the atoms and the cell, with the stress corrected for the finite cutoff.", "caveats": ["The ground state's runs didn't search the filling of the open d or f shell, so a state of lower energy, perhaps with a gap, may have been missed."]}, "caution": "Some of these results are doubtful; see the notes after them.", "structure": {"cell": {"a": 6.592, "b": 6.995, "c": 4.357}, "sites": [["Eu", "4c", 0.1335, 0.25, 0.0616], ["F", "4c", 0.4822, 0.25, 0.9253], ["F", "8d", 0.1648, 0.5656, 0.8942]], "relaxed_in": "PBEsol", "starting_structure": "a measured one from the Crystallography Open Database", "before_relaxation": {"space_group": "Pnma", "cell": {"a": 6.616, "b": 7.013, "c": 4.392}, "sites": [["Eu", "4c", 0.135, 0.25, 0.063], ["F", "4c", 0.478, 0.25, 0.924], ["F", "8d", 0.171, 0.565, 0.893]]}}, "values": {"volume_Å3_per_atom": 12.56, "density_g_per_cm3": 6.91, "formation_energy_eV_per_atom": -3.677, "band_gap_eV": 0.0, "magnetic_order": "ferromagnetic", "net_spin_moment_μB_per_formula_unit": 6.0, "largest_atomic_spin_moment_μB": 5.92}, "measured": ["Measured at an unlisted temperature: a = 6.616 Å, b = 7.013 Å and c = 4.392 Å (Journal of Alloys and Compounds 347, 1, 2002; COD 1532444). The relaxed volume is 1.4% smaller. In the measured cell, the relaxed fractional coordinates put every atom within 0.05 Å of its measured place."], "notes_on_the_results": {"notes": ["Relaxed EuF₃: space group Pnma, 16 atoms in the primitive cell, 12.56 Å³ per atom, 6.91 g/cm³", "Neighbours: Eu has 9 F at 2.33 to 2.45 Å. F1 has 3 Eu (1 at 2.34, 1 at 2.37 and 1 at 2.45 Å). F2 has 3 Eu (1 at 2.33, 1 at 2.35 and 1 at 2.36 Å). The shortest Eu–Eu distance is 3.68 Å.", "Formation energy: −3.677 eV per atom, from hcp Eu (space group P6_3/mmc, ferromagnetic in PBEsol; PBEsol puts this form 12 meV per atom lower than bcc Eu) and F₂ molecules.", "A moment of about 6 μB marks Eu as trivalent, or nearly so. The real trivalent ion has no moment in its ground state, since its orbital moment, which is left out here, cancels its spin. Functionals also tend to put its one empty majority-spin 4f level too low, which can make a gap far too narrow.", "Magnetism: ferromagnetic, with a net moment of 6.00 μB per formula unit (μ₀M = 1.392 T). The moments within atomic spheres, whose radii are about 0.4 of each atom's shortest bond and so grow with it, are Eu 5.92 μB.", "This is the lowest state found from 13 collinear starts. On the structure relaxed from parallel spins, rougher runs with fewer k-points give the states these energies in meV per Eu, by the share of Eu–Eu pairs that are opposed: parallel, 0; half at 3.68 Å, 1/4 at 3.95 Å, none at 4.36 Å and 1/4 at 4.40 Å, +15.6; all at 3.68 Å, all at 3.95 Å, none at 4.36 Å and none at 4.40 Å, +20; none at 3.68 Å, half at 3.95 Å, none at 4.36 Å and half at 4.40 Å, +21. With each relaxed and with the full k-points, the best other state of short period lies 19.8 meV per Eu higher. An order that turns over less often, as with two layers up and two down, or unevenly, as with one spin in four, lies closer to parallel spins, at +15.6 meV per Eu in the rougher runs, but isn't counted as the best other state. The list leaves out further states, from +27 up.", "Band gap (PBEsol): none, as the valence and conduction bands overlap, by at least 0.06 eV. The density of states at the Fermi level, averaged over about 0.1 eV, is 2.63 per eV per atom. Its spin polarisation is 100%, in favour of the majority spin. It is a half-metal: the minority spin has a gap of 5.20 eV, with the Fermi level 1.30 eV above the gap's lower edge. But PBEsol puts europium's filled 4f states too high, which often closes a gap, and makes what is said of the two spins unreliable. The electrons here nearly fill whole bands, so the real crystal may well be a semiconductor."], "on_the_method": {"caveats": ["A moment of about 6 μB marks Eu as trivalent, or nearly so. The real trivalent ion has no moment in its ground state, since its orbital moment, which is left out here, cancels its spin. Functionals also tend to put its one empty majority-spin 4f level too low, which can make a gap far too narrow.", "The density of states at the Fermi level, averaged over about 0.1 eV, is 2.63 per eV per atom. Its spin polarisation is 100%, in favour of the majority spin. It is a half-metal: the minority spin has a gap of 5.20 eV, with the Fermi level 1.30 eV above the gap's lower edge. But PBEsol puts europium's filled 4f states too high, which often closes a gap, and makes what is said of the two spins unreliable."]}}, "run_times": {"this_calculation": ["VASP, PBEsol single point, 18 runs (spin-polarised): from 81 s (16 atoms, 72 k-points, light settings) to 8.0 h (64 atoms, 20 k-points, light settings) on 32 vCPUs, summing to 16 h.", "The learned potential PET-OMat, finite-difference Hessian to precondition DFT's relaxation, 3 runs (16 atoms): 10 to 11 s each on 4 vCPUs, summing to 31 s.", "VASP, PBEsol relaxation, 3 runs (16 atoms, spin-polarised): from 7.3 min (90 k-points, 3 steps) to 15 min (120 k-points, 8 steps) on 32 vCPUs, summing to 38 min.", "VASP, PBEsol single point, unfinished (64 atoms, 56 k-points, spin-polarised): 10 h on 32 vCPUs (AMD EPYC).", "VASP, PBEsol single point with band energies (16 atoms, 224 k-points, bands at 164 k-points, spin-polarised): 12 min on 32 vCPUs (AMD EPYC).", "Together these used 869 vCPU-hours."]}}